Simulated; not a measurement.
{"formula": "Cu2CdSnTeSe3", "space_group": "Cm", "property": "Seebeck coefficient against doping and temperature", "of": {"carriers": "holes"}, "method": {"name": "Boltzmann equation at a constant relaxation time, on r²SCAN's bands with spin–orbit coupling and without rVV10", "program": "The DFT code and BoltzTraP2 26.3.1", "known_error": "In our tests on six undoped semimetals at 300 K, it had the wrong sign in four, and missed the measured coefficients by 9 to 177 μV/K. In later tests with the DFT code on ScAs and WSi₂, whose bands overlap by over 1 eV, it had the right signs, and missed their small coefficients by up to 7 μV/K. In our tests on 18 doped crystals with gaps under 1 eV in r²SCAN, it missed 76 measured coefficients by 24 μV/K in the median, and nine in ten by under 100."}, "notes": ["BoltzTraP2 interpolated the bands from 393 k-points that symmetry leaves distinct, and misses further points near the edges by about 2 meV.", "The undoped values hang on the gap, and the coefficient above all on the assumption that electrons and holes have the same relaxation time.", "Each mass is that of one parabolic band with as many holes and the same conductivity or Seebeck coefficient. Those are of the holes alone, and count the undoped crystal's own among them.", "The values without an axis are for grains of all orientations side by side. In so low a symmetry the axes are the conductivity's principal ones, which are found anew at each doping and temperature.", "While one sign of carrier conducts, the coefficient depends on how the relaxation time changes with energy, and not on its length. The second set of values has scattering in proportion to the density of states, which in doped crystals missed measurements by more, nearly always falling short, and sometimes had the wrong sign.", "Doping only moves the Fermi level in the static crystal's bands, which is crude at 10²¹ per cm³. Phonon drag and polarons are left out, and whether the crystal can be so doped or so heated isn't calculated.", "The remaining notes are on the crystal's structure and ground state.", "r²SCAN+rVV10 puts Cu's and Ag's filled d levels too high, so such a compound's gap is typically 0.6 to 1.1 eV too narrow, and can close."], "caution": "Some of these results are doubtful; see the notes after them.", "structure": {"cell": {"a": 8.385, "b": 8.365, "c": 7.141, "beta": 125.45}, "sites": [["Cu", "4b", 0, 0.237, 0], ["Cd", "2a", 0.4948, 0, 0.4763], ["Sn", "2a", 0.98, 0, 0.4839], ["Te", "2a", 0.383, 0, 0.777], ["Se", "2a", 0.8825, 0, 0.7668], ["Se", "4b", 0.352, 0.257, 0.2074]], "relaxed_in": "r²SCAN+rVV10", "starting_structure": "a calculated one from the Open Quantum Materials Database"}, "values": {"net_doping_per_cm3": [1e+18, 1e+19, 1e+20, 1e+21], "seebeck_coefficient_microvolt_per_K": {"300 K": [-36, 184, 126, 57], "600 K": [-68, 29, 207, 105], "900 K": [-67, -34, 194, 142]}, "seebeck_coefficient_with_scattering_by_density_of_states_microvolt_per_K": {"300 K": [-84, -151, 3, 20], "600 K": [-40, -68, -127, 26], "900 K": [-27, -37, -96, -9]}, "seebeck_coefficient_by_axis_microvolt_per_K": {"best conducting": {"300 K": [7, 200, 119, 55], "600 K": [-32, 77, 204, 104], "900 K": [-36, 4, 210, 139]}, "second": {"300 K": [-56, 177, 129, 53], "600 K": [-80, 8, 203, 97], "900 K": [-81, -51, 178, 131]}, "third": {"300 K": [-79, 153, 141, 66], "600 K": [-102, -23, 223, 118], "900 K": [-93, -65, 185, 158]}}, "conductivity_over_relaxation_time_1e18_per_ohm_m_s": {"300 K": [0.39, 0.54, 3.7, 31], "600 K": [1.4, 1.2, 3.6, 30], "900 K": [3.1, 2.9, 4.0, 28]}, "conductivity_over_relaxation_time_by_axis_1e18_per_ohm_m_s": {"best conducting": {"300 K": [0.48, 0.82, 5.6, 41], "600 K": [1.6, 1.5, 5.2, 40], "900 K": [3.5, 3.4, 5.4, 38]}, "second": {"300 K": [0.42, 0.5, 3.5, 29], "600 K": [1.5, 1.3, 3.4, 27], "900 K": [3.3, 3.0, 3.8, 25]}, "third": {"300 K": [0.28, 0.29, 1.9, 22], "600 K": [1.1, 0.91, 2.2, 22], "900 K": [2.6, 2.4, 2.8, 21]}}, "undoped_seebeck_coefficient_microvolt_per_K": {"300 K": -72, "600 K": -77, "900 K": -71}, "undoped_seebeck_coefficient_with_scattering_by_density_of_states_microvolt_per_K": {"300 K": -67, "600 K": -36, "900 K": -26}, "undoped_seebeck_coefficient_by_axis_microvolt_per_K": {"best conducting": {"300 K": -40, "600 K": -43, "900 K": -40}, "second": {"300 K": -85, "600 K": -88, "900 K": -84}, "third": {"300 K": -102, "600 K": -108, "900 K": -95}}, "undoped_conductivity_over_relaxation_time_1e18_per_ohm_m_s": {"300 K": 0.45, "600 K": 1.4, "900 K": 3.2}, "undoped_conductivity_over_relaxation_time_by_axis_1e18_per_ohm_m_s": {"best conducting": {"300 K": 0.52, "600 K": 1.6, "900 K": 3.5}, "second": {"300 K": 0.49, "600 K": 1.6, "900 K": 3.3}, "third": {"300 K": 0.34, "600 K": 1.2, "900 K": 2.6}}, "undoped_carriers_of_each_sign_per_cm3": {"300 K": 1.1e+18, "600 K": 6.1e+18, "900 K": 2e+19}, "fermi_level_below_the_valence_band_top_eV": {"300 K": [-0.05, 0.0, 0.09, 0.28], "600 K": [-0.11, -0.07, 0.05, 0.26], "900 K": [-0.15, -0.13, -0.01, 0.23]}, "conductivity_mass_in_electron_masses": {"300 K": [0.61, 0.63, 0.76, 0.92], "600 K": [0.77, 0.77, 0.82, 0.94], "900 K": [0.87, 0.87, 0.89, 1.0]}, "seebeck_mass_in_electron_masses": {"300 K": [0.75, 0.79, 1.0, 1.9], "600 K": [1.1, 1.2, 1.3, 1.9], "900 K": [1.5, 1.5, 1.5, 1.9]}, "highest_power_factor_over_relaxation_time_1e10_W_per_m_K2_s": {"300 K": 9.9, "600 K": 33, "900 K": 56}, "doping_at_that_power_factor_per_cm3": {"300 K": 1e+21, "600 K": 1e+21, "900 K": 1e+21}, "seebeck_coefficient_at_that_power_factor_microvolt_per_K": {"300 K": 57, "600 K": 105, "900 K": 142}, "with_a_coefficient_of_at_least_100_microvolt_per_K": {"highest_power_factor_over_relaxation_time_1e10_W_per_m_K2_s": {"300 K": 6.6}, "doping_at_that_power_factor_per_cm3": {"300 K": 2e+20}, "seebeck_coefficient_at_that_power_factor_microvolt_per_K": {"300 K": 101}}, "gap_of_these_bands_eV": 0.01}, "ground_state": {"method": "r²SCAN+rVV10", "program": "dft", "energy_above_hull_meV_per_atom": 21, "magnetic_order": "none"}, "notes_on_the_results": {"notes": ["The undoped crystal's own electrons and holes change the coefficient by 10 μV/K or more up to 10¹⁹ per cm³ at 300 K, up to 10²⁰ at 600 K and up to 10²⁰ at 900 K, and the second set's often at heavier doping and lower temperature too. Those values, of which some even have their sign reversed, hang on the gap, and on giving electrons and holes the same relaxation time. r²SCAN usually makes a gap too narrow. HSE06 gives these bands a gap of 0.53 eV.", "The bands have next to no gap or overlap, against a gap or overlap of under 0.05 eV without spin–orbit coupling. A narrow gap or an overlap can change much with the method, and these results with it.", "Within 0.3 eV of their top, the valence bands have maxima at a point near k = (0.03, 0, −0.03) (one valley, with one spin), at a point near k = (0.06, 0, −0.01) (2 valleys, with one spin, 0.01 eV lower) and at Γ (one valley, 0.26 eV lower). Here k is in the reciprocal axes of the conventional cell. Valleys with a barrier of under 15 meV between them count as one. Where the coupling parts the spins, a valley that is named for a point may lie beside it.", "If the real crystal has a gap, even HSE06 may leave it too narrow or closed, since the structure was relaxed without one, which can move the bonds that set it.", "The highest power factor is sought among the dopings of 10¹⁷ to 10²¹ per cm³ that give the coefficient the carriers' own sign, and leave the Fermi level within 0.5 eV of the gap. At 300, 600 and 900 K it is still rising at one of those limits. At 300 K its coefficient is under 100 μV/K in size, so the carriers' own conduction of heat would leave a poor thermoelectric."]}, "run_times": {"this_property": ["r²SCAN single point (8 atoms, 48 k-points): 13 s on 4 vCPUs (AMD EPYC).", "r²SCAN single point (8 atoms, 420 k-points): 29 s on 16 vCPUs (AMD EPYC).", "r²SCAN single point with band energies (8 atoms, 245 k-points, bands at 334 k-points): 28 s on 16 vCPUs (AMD EPYC).", "r²SCAN single point with band energies, 2 runs (8 atoms, 245 k-points): 57 s (bands at 15 k-points) and 79 s (bands at 5 k-points) on 4 vCPUs.", "r²SCAN+SOC single point with band energies, 4 runs (8 atoms, 245 k-points): from 49 s (bands at 33 k-points) to 3.1 min (bands at 156 k-points) on 16 vCPUs, summing to 6.8 min.", "BoltzTraP2, band interpolation and Boltzmann transport (8 atoms, 10 bands, 393 irreducible k-points): 15 s on 4 vCPUs (AMD EPYC).", "BoltzTraP2, band interpolation and search for valleys (8 atoms, 10 bands, 393 irreducible k-points): 13 s on 4 vCPUs (AMD EPYC).", "Together these used 2.3 vCPU-hours."]}}